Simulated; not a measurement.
{"step": "SiH2Cl2* → SiHCl2* + H*", "covered_by": "O*, 16 in the cell, or 12.9 a nm²", "face": "tetragonal WSi₂(112)", "about": "Part of a network of reactions for the thermal atomic layer deposition of WSi2 on itself. The slab was cut from the crystal at rev-vdW-DF2's lattice (a = 3.226, c = 7.858 Å), and is 8.4 Å thick, with its lowest 57% of atoms held and Si outermost. In rev-vdW-DF2 it had the lowest surface energy of 19 endings of 9 low-index faces that aren't polar, each in its smallest cell, at chemical potentials midway between those of the film's equilibria with its two neighbouring solids. In rev-vdW-DF2's tests of this slab with Cl, CO and an adatom, a finer k-mesh than the energies' moved an energy of adsorption by up to 0.005 eV (0.3%), a wider cell (where the site was the same) by 0.04 eV (2.4%), and more held layers by 0.09 eV (5.5%), where the percentages are of those energies' mean size. Its outer atoms shift off their symmetric places, in patterns that lie within 0.02 eV a cell of one another. The film is taken to be this form of the crystal, though it may grow in another, or be amorphous.", "method": "Plane-wave PAW DFT in our DFT code. rev-vdW-DF2 made the structures and vibrations, from starts that learned potentials proposed, and r²SCAN+rVV10, optB88-vdW and RPBE are single points on those structures. optB88-vdW is close kin to rev-vdW-DF2, so their agreement shows little. RPBE has no dispersion, so it binds large fragments too weakly, to the slab and to each other. A star marks what is adsorbed. Energies are electronic, with no zero-point energy unless they say so. PET-MAD ran with D3 dispersion. The slab is W24Si60, with its lowest 48 atoms held, in a cell of 1.24 nm² by 27.5 Å, with a dipole correction. Its k-mesh is 2×2 shifted for structures and 3×3 for energies, which are extrapolated from a Gaussian smearing of 0.2 eV. Each energy had a search for lower electronic states. rev-vdW-DF2's also tested for a magnet, and the other methods have spin only where it found one. In a bond or a structure the slab's atoms are marked (s) and the layer's (l), and z is from the slab's highest atom under the layer alone. Atoms count as bonded within 1.22 times the sum of their covalent radii plus 0.1 Å, and hollows of different stacking aren't told apart. Wavenumbers are with the slab held still, so by the reduced mass the stretch of a bond to one of its atoms is too low, by up to about half where that atom is much the lighter. The layer is held still too, so the stretch of a heavy atom's bond to one of its light atoms can be several times too low. The layer's copies are spectators, and whatever the equation names is added to them. Every structure has that same count, which stay whole on the slab but are arranged anew, and its energy is taken against the layer alone, as its own search arranged it, which needn't be the lowest way. What is added can squeeze the spectators into the rest of a small cell, which can cost more than on a wide face at this coverage. Only a metal atom that is added, bare or in a complex, may bond to spectators, and not if one of its ligands is their like. Any other bond to one counts as another species, and so as another step. Whether such a layer would form, or last at a process's temperature, isn't tested here. Each reactant and product is at its lowest found, in a cell of its own with the whole layer. But SiH2Cl2* was sought by landing the free molecule, so a lower form may lie behind a barrier. A path may pass through such a form, and the values still count from the given one.", "the_layer_alone_in_rev-vdW-DF2": {"copies_by_their_bonds": {"O to 2 Si": 12, "O to 2 Si and 1 W": 3, "O to 1 Si and 1 W": 1}, "copies_under_a_slab_atom": 3, "it_rebuilds_the_face": "It moves atoms of the slab by up to about 1.7 Å."}, "search": "The learned potential PET-MAD began 18 scans and 40 guesses with the bonds half made, tried tops in 96 further arrangements of the spectators, and refined the lowest. DFT tried 2 of its lowest paths, and a lower one may exist. Moves between sites, of the spectators too, are taken to be faster than the step.", "known_errors": ["Against 15 barriers of small molecules on Ru, Rh, Ir and NiAl, derived from measurements (three are those of functionals that match molecular beams, one of them RPBE), the mean absolute error was 0.41 eV (46% of the mean size) in rev-vdW-DF2, 0.50 (55%) in r²SCAN+rVV10, 0.35 (39%) in optB88-vdW and 0.16 (18%) in RPBE. On average rev-vdW-DF2 put the 7 from the gas 0.56 eV (77%) too low, the 5 splittings on the surface 0.29 eV (31%) too low and the 3 recombinations 0.28 eV (22%) too high. In rev-vdW-DF2, 29 differences between them of over 0.2 eV (0.87 on average) were 58% off, and 86% had the right sign. So rev-vdW-DF2 missed our pass mark (0.2 eV and 25%, with differences under 50% off and 85% right in sign). RPBE met it. Trends between faces are barely tested. No measured case had a halogen, a precursor or a large ligand, or was on Mo or a silicide.", "That check is of clean faces. Among spectators only two values were checked, water's binding among O on Ru and CO's barrier to burning among O on Rh (with 0.44 of a layer, against the measured 0.5), and the mean absolute error was 0.18 eV (20% of the mean size) in rev-vdW-DF2, 0.33 (37%) in r²SCAN+rVV10, 0.18 (21%) in optB88-vdW and 0.27 (30%) in RPBE. These are too few for a pass.", "A lower arrangement may exist. A fragment that is no step's reactant has seldom had such a start.", "Of 161 random states and tops on covered faces, a search twice as long from another seed found one lower by over 0.1 eV for 29 (18%), by 1.12 eV at most, and only a higher one for 25. It found one for 1 of the 2 that had none.", "In 14 random cases with no spin in the narrower cells, VASP's r²SCAN+rVV10 gave the saddles' heights over their two ends within 0.008 eV of this program's on average (1.0% of their mean size), and 0.04 eV at worst."], "outcome": "The top is a saddle that was converged on DFT's forces, with a negative curvature along its mode. DFT relaxations from its two sides gave the structures before and after it. Those could stop at 0.05 eV/Å, so either may be a shelf and no true minimum.", "top_above_the_reactants_eV": {"covered": {"r²SCAN+rVV10": 1.98, "optB88-vdW": 2.05, "RPBE": 2.17}, "clean": {"rev-vdW-DF2": 0.25, "r²SCAN+rVV10": 0.3, "optB88-vdW": 0.33, "RPBE": 0.31}}, "top_above_the_free_molecule_eV": {"covered": {"r²SCAN+rVV10": 1.44, "optB88-vdW": 1.4, "RPBE": 2.42, "signs": "agree"}, "clean": {"rev-vdW-DF2": -0.13, "r²SCAN+rVV10": -0.09, "optB88-vdW": -0.13, "RPBE": 0.49}}, "top_above_the_products_eV": {"covered": {"r²SCAN+rVV10": 2.4, "optB88-vdW": 2.3, "RPBE": 2.2}, "clean": {"rev-vdW-DF2": 1.5, "r²SCAN+rVV10": 1.72, "optB88-vdW": 1.56, "RPBE": 1.53}}, "reaction_energy_eV": {"covered": {"rev-vdW-DF2": -0.3, "r²SCAN+rVV10": -0.42, "optB88-vdW": -0.25, "RPBE": -0.04, "range": "0.38 eV, 150% of their mean size (0.17 eV without RPBE)", "signs": "agree"}, "clean": {"rev-vdW-DF2": -1.25, "r²SCAN+rVV10": -1.42, "optB88-vdW": -1.23, "RPBE": -1.22}}, "rise_of_the_top_from_the_clean_face_eV": {"r²SCAN+rVV10": 1.53, "optB88-vdW": 1.53, "RPBE": 1.93, "signs": "agree"}, "rates": {"about": "By transition-state theory, at kT/h over the highest in free energy of the top and the two sides, with no tunnelling, diffusion or count of equivalent paths. Where two fragments meet, a constant is per site, and is to be multiplied by both coverages. The adsorbate's atoms vibrate harmonically on a rigid slab, with imaginary modes and those under 50 cm⁻¹ raised to that, which understates the entropy of what is loosely bound. They leave out the layer's own vibrations and the entropy of its arrangements.", "°C": [200, 300, 400], "forward": {"rev-vdW-DF2_zero_point_change_to_the_top_eV": -0.05, "rev-vdW-DF2_prefactor_over_the_top_at_300_°C_per_s": "5.7e+11", "log10_rate_constant_per_s": {"rev-vdW-DF2": [-8.8, -5.2, -2.7], "r²SCAN+rVV10": [-8.8, -5.2, -2.7], "optB88-vdW": [-9.5, -5.8, -3.2], "RPBE": [-10.7, -6.8, -4.0], "range": [1.9, 1.6, 1.3], "range_without_RPBE": [0.7, 0.6, 0.5]}}, "backward": {"rev-vdW-DF2_zero_point_change_to_the_top_eV": -0.01, "rev-vdW-DF2_prefactor_over_the_top_at_300_°C_per_s": "6.4e+12", "log10_rate_constant_per_s": {"rev-vdW-DF2": [-11.5, -7.3, -4.3], "r²SCAN+rVV10": [-12.7, -8.3, -5.1], "optB88-vdW": [-11.6, -7.4, -4.4], "RPBE": [-10.6, -6.5, -3.6], "range": [2.1, 1.8, 1.5], "range_without_RPBE": [1.2, 1.0, 0.8]}}, "from_the_gas": {"about": "Of an ideal gas that is trapped at every collision, and then either leaves or takes this step, on 15 sites a nm². It assumes a free way to where the path begins, which may be a ready hole in the layer, so the real chance may be orders of magnitude lower.", "collisions_per_site_and_s_at_10_Pa": [8000.0, 7300.0, 6700.0], "log10_chance_per_collision_if_the_way_in_is_free": {"rev-vdW-DF2": [-20.1, -17.2, -15.2], "r²SCAN+rVV10": [-19.6, -16.9, -14.9], "optB88-vdW": [-19.3, -16.6, -14.6], "RPBE": [-30.1, -25.5, -22.2], "range": [10.8, 8.9, 7.6], "range_without_RPBE": [0.8, 0.6, 0.6]}}}, "in_rev-vdW-DF2": {"apart": {"SiH2Cl2*": "no bond to the slab", "SiHCl2*": "Si to 1 Si; Cl to 1 Si", "H*": "H to 1 W"}, "along_the_path": {"before": {"eV_against_the_top_on_the_structures_mesh": -1.02, "bonded": "no bond to the slab"}, "top": {"eV_against_the_top_on_the_structures_mesh": 0.0, "parting_Si2–H3_Å": 1.66, "bonded": "H to 1 Si"}, "after": {"eV_against_the_top_on_the_structures_mesh": -0.84, "parting_Si2–H3_Å": 2.23, "bonded": "Si to 1 Si; H to 1 Si; Cl to 1 Si"}}, "at_the_top": {"bonds_to_the_slab_Å": {"H3–Si(s)": [1.68]}, "own_bonds_Å": {"Cl1–Si2": 2.08, "Si2–H3": 1.66, "Si2–Cl5": 2.07}, "bader_charge_e": -0.27, "bader_charges_e": {"Cl1": -0.69, "Si2": 2.37, "H3": -0.65, "H4": -0.59, "Cl5": -0.71}, "work_function_eV": {"the_layer_alone": 5.9, "with_it": 5.83}, "moment_of_the_cell_μB": 0.5, "wavenumbers_cm-1": "174i 23 63 75 91 164 192 457 523 575 665 784 876 1464 2188", "to_the_nearest_spectators_Å": ["H3–O(l) 2.51", "H3–O(l) 2.60", "Cl1–O(l) 3.19"], "structure_Å": "Cl1 0.00 0.00 2.55; Si2 0.83 1.89 2.37; H3 1.81 2.81 1.39; H4 1.68 2.05 3.57; Cl5 -0.74 3.24 2.41; Si(s) 2.38 3.95 0.30; O(l) 1.41 5.19 0.73; O(l) 3.88 4.32 0.94; O(l) 0.13 -2.63 0.75"}}, "notes": ["In RPBE the reactant lies above the free molecule at this structure, so barriers and rates from that state mean little there."], "doubts": ["Some of these results are doubtful; see the notes after them."], "notes_on_the_results": {"doubts": ["SiH2Cl2*, with the layer, moves an atom of the slab by about 1.68 Å, so it doesn't simply lie on the face as that was cut.", "SiHCl2*, with the layer, moves an atom of the slab by about 1.69 Å, so it doesn't simply lie on the face as that was cut.", "In rev-vdW-DF2 1 of 5 starts of SiHCl2* on the clean face didn't stay as they were. The lowest of those became SiCl2* + H*, 0.32 eV below the given state, which may be short-lived.", "H*, with the layer, moves an atom of the slab by about 1.67 Å, so it doesn't simply lie on the face as that was cut.", "The top, with the layer, moves an atom of the slab by about 2.03 Å, so it doesn't simply lie on the face as that was cut."]}, "run_times": ["a search for a fragment's layers with the learned potential PET-MAD (113 atoms): 4,256 s on 16 vCPUs (AMD EPYC).", "anneals by molecular dynamics, and relaxations with a learned potential, and not DFT (100 atoms): 118 s on one shared H100.", "relaxations with a learned potential, and not DFT (100 atoms): 2 s on one shared H100.", "rev-vdW-DF2 relaxation of a slab in our DFT code, 3 runs (100 atoms): 112 to 228 s each on 16 vCPUs (AMD EPYC, Intel Xeon).", "rev-vdW-DF2 single point on a slab in our DFT code, with a search for lower electronic states, 4 runs (100 to 105 atoms): 39 to 979 s each on 16 vCPUs (AMD EPYC, Intel Xeon).", "a search for a fragment's poses with the learned potential PET-MAD (89 atoms): 483 s on 16 vCPUs (AMD EPYC).", "a search for a step's saddles with the learned potential PET-MAD, 2 runs (89 to 105 atoms): 597 to 3,046 s each on 16 vCPUs (AMD EPYC, Intel Xeon).", "a search for a fragment's poses among spectators with the learned potential PET-MAD (105 atoms): 802 s on 16 vCPUs (AMD EPYC).", "rev-vdW-DF2 search for a saddle and its ends in our DFT code, with the learned potential PET-MAD choosing the steps (105 atoms): 1,259 s on 16 vCPUs (Intel Xeon).", "r²SCAN+rVV10 single point on a slab in our DFT code, with a search for lower electronic states (100 atoms): 160 s on 16 vCPUs (AMD EPYC).", "optB88-vdW single point on a slab in our DFT code, with a search for lower electronic states (100 atoms): 50 s on 16 vCPUs (AMD EPYC).", "RPBE single point on a slab in our DFT code, with a search for lower electronic states (100 atoms): 95 s on 16 vCPUs (Intel Xeon).", "r²SCAN+rVV10 single point on a slab in our DFT code, with a search for lower electronic states (105 atoms): 1,402 s on 32 vCPUs (Intel Xeon).", "optB88-vdW single point on a slab in our DFT code, with a search for lower electronic states (105 atoms): 566 s on 32 vCPUs (Intel Xeon).", "RPBE single point on a slab in our DFT code, with a search for lower electronic states (105 atoms): 145 s on 32 vCPUs (AMD EPYC).", "rev-vdW-DF2 force constants of an adsorbate by finite differences in our DFT code (105 atoms): 1,148 s on 16 vCPUs (Intel Xeon)."]}